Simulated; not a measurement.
{"formula": "YCrSeO6", "space_group": "P-31c", "property": "phonon spectrum", "method": {"name": "harmonic phonons by finite displacements in r²SCAN+U", "program": "The DFT code for the forces and phonopy 4.13 for the interpolation, with our own scripts for the force constants and sums", "known_error": "In our tests of r²SCAN on magnetic insulators, mostly with a U, the highest optical frequency at Γ, without any longitudinal shift, was typically 1% from the measured one and at worst 35% (17 crystals), and the entropy, which lacks the spins' part, up to 22% too low (4)."}, "notes": ["The force constants are from frozen waves at 6 distinct wavevectors, on a superlattice that is at least 9 Å across.", "Its magnetic state has less symmetry than its space group, as has any distortion that comes with it, which can split modes, and where it makes two kinds of one named point, the softer is listed.", "The LO–TO splitting is from Born charges and ε∞ found by perturbation theory with PBEsol+U, on the crystal as relaxed in PBEsol+U, with a U of 2.8 eV on Cr, so the longitudinal modes and the highest frequency are less sure than the rest.", "On a superlattice under 10 Å across the displacements may be off by 5% or more, since it has few of the long waves on which they rest.", "The sums over the modes are given whether or not the crystal survives to each temperature, and leave out anharmonicity, thermal expansion and the spins' part.", "An instability between the calculated wavevectors could be missed, as could a weak one to a uniform strain.", "The Debye temperature is that of a Debye spectrum with the same mean frequency, and can lie far from the usual one, which rests on the sound waves.", "The dispersion's lines are in the reciprocal axes of the conventional cell, and run from Γ up to the wave that doubles the primitive cell. A point with * is interpolated, which is least sure for the lowest branches, and can make a real mode imaginary. At ζ = 0 the longitudinal modes have their shift for that direction. On a superlattice under 10 Å across, a low mode with * can be off by half or more, as one was in our test of HfVGe. The moments make some equivalent directions unlike. Each line is only one of those, and its indices don't say which.", "The remaining notes are on the crystal's structure and ground state.", "In our tests on oxides, the gap in r²SCAN with a U missed measured ones by 0.5 eV on average, and was about as often too wide as too narrow.", "r²SCAN+U can choose the wrong magnetic order, or give one to a crystal that really has none."], "values": {"has_imaginary_modes": false, "highest_frequency_cm-1": 750, "optical_frequencies_at_gamma_cm-1": [114, 114, 139, 139, 162, 171, 171, 172, 235, 238, 243, 243, 245, 275, 275, 326, 332, 372, 373, 380, 385, 386, 403, 423, 423, 426, 426, 489, 490, 506, 507, 521, 522, 535, 536, 562, 562, 570, 577, 581, 581, 595, 604, 609, 668, 668, 681, 681, 722, 723, 748], "frequencies_at_zone_boundary_cm-1": {"M": [68, 101, 106, 123, 146, 152, 155, 165, 168, 175, 178, 213, 228, 235, 281, 291, 294, 294, 322, 323, 335, 344, 349, 355, 358, 359, 425, 427, 432, 441, 505, 506, 516, 524, 524, 536, 563, 569, 571, 571, 582, 590, 599, 606, 609, 616, 619, 669, 669, 679, 695, 696, 721, 723], "A": [69, 69, 69, 69, 107, 107, 161, 161, 161, 161, 221, 221, 257, 257, 258, 258, 259, 259, 336, 336, 379, 379, 380, 380, 394, 394, 425, 425, 425, 425, 495, 495, 496, 496, 531, 531, 532, 532, 570, 570, 570, 570, 579, 579, 606, 606, 675, 675, 675, 675, 722, 722, 748, 748], "L": [105, 105, 118, 118, 128, 128, 157, 157, 170, 170, 201, 201, 231, 231, 288, 288, 295, 295, 320, 320, 342, 342, 350, 351, 359, 359, 426, 426, 437, 437, 506, 506, 520, 521, 529, 530, 565, 566, 574, 575, 586, 586, 592, 592, 611, 612, 644, 645, 680, 680, 696, 696, 721, 721]}, "dispersion_cm-1": {"(ζ, 0, 0)": {"ζ = 0": [0, 0, 0, 114, 114, 139, 140, 162, 171, 172, 201, 235, 238, 243, 244, 245, 275, 275, 326, 332, 373, 380, 385, 386, 386, 403, 423, 426, 426, 426, 490, 506, 507, 516, 522, 535, 536, 557, 562, 570, 577, 581, 581, 595, 604, 609, 662, 668, 681, 681, 689, 722, 723, 748], "ζ = 1/4*": [62, 90, 96, 131, 134, 142, 149, 161, 168, 173, 189, 214, 222, 225, 254, 264, 276, 280, 326, 337, 354, 365, 368, 373, 385, 390, 421, 425, 428, 432, 498, 508, 519, 520, 522, 535, 547, 564, 567, 576, 578, 580, 583, 594, 605, 619, 648, 666, 675, 676, 696, 710, 720, 732], "ζ = 1/2": [68, 101, 106, 123, 146, 152, 155, 165, 168, 175, 178, 213, 228, 235, 281, 291, 294, 294, 322, 323, 335, 344, 349, 355, 358, 359, 425, 427, 432, 441, 505, 506, 516, 524, 524, 536, 563, 569, 571, 571, 582, 590, 599, 606, 609, 616, 619, 669, 669, 679, 695, 696, 721, 723]}, "(ζ, ζ, 0)": {"ζ = 0": [0, 0, 0, 114, 114, 139, 140, 162, 171, 172, 201, 235, 238, 243, 244, 245, 275, 275, 326, 332, 372, 380, 385, 386, 386, 403, 423, 426, 426, 426, 489, 506, 507, 516, 521, 535, 536, 557, 562, 570, 577, 581, 581, 595, 604, 609, 662, 668, 681, 681, 690, 722, 723, 748], "ζ = 1/3*": [119, 119, 126, 127, 148, 148, 157, 169, 169, 172, 175, 186, 238, 252, 254, 254, 292, 293, 317, 318, 345, 345, 368, 369, 379, 379, 402, 403, 436, 446, 500, 502, 522, 522, 523, 531, 551, 551, 573, 574, 598, 598, 600, 601, 604, 624, 626, 643, 686, 686, 690, 690, 721, 723], "ζ = 1/2": [68, 101, 106, 123, 146, 152, 155, 165, 168, 175, 178, 213, 228, 235, 281, 291, 294, 294, 322, 323, 335, 344, 349, 355, 358, 359, 425, 427, 432, 441, 505, 506, 516, 524, 524, 536, 563, 569, 571, 571, 582, 590, 599, 606, 609, 616, 619, 669, 669, 679, 695, 696, 721, 723]}, "(0, 0, ζ)": {"ζ = 0": [0, 0, 0, 114, 114, 139, 139, 162, 171, 171, 204, 238, 243, 243, 245, 259, 275, 275, 332, 345, 372, 373, 380, 385, 386, 403, 423, 423, 426, 426, 489, 490, 506, 507, 521, 522, 535, 536, 562, 562, 577, 581, 581, 582, 604, 609, 668, 668, 681, 681, 722, 723, 738, 748], "ζ = 1/4*": [36, 36, 57, 98, 98, 146, 149, 149, 169, 169, 209, 232, 247, 247, 252, 259, 270, 270, 333, 342, 374, 375, 383, 384, 385, 401, 423, 424, 426, 426, 491, 492, 502, 503, 525, 526, 534, 535, 564, 564, 577, 577, 578, 581, 604, 608, 670, 670, 679, 679, 722, 723, 742, 749], "ζ = 1/2": [69, 69, 69, 69, 107, 107, 161, 161, 161, 161, 221, 221, 257, 257, 258, 258, 259, 259, 336, 336, 379, 379, 380, 380, 394, 394, 425, 425, 425, 425, 495, 495, 496, 496, 531, 531, 532, 532, 570, 570, 570, 570, 579, 579, 606, 606, 675, 675, 675, 675, 722, 722, 748, 748]}}, "density_of_states": {"bin_width_cm-1": 40, "percent_of_modes": [0, 1, 5, 8, 6, 5, 5, 4, 8, 6, 7, 1, 5, 8, 12, 6, 5, 6, 3]}, "mean_frequency_cm-1": 413, "mean_frequency_by_element_cm-1": {"Y": 168, "Cr": 339, "Se": 330, "O": 480}, "debye_temperature_of_the_mean_frequency_K": 792, "widest_gap_cm-1": 40, "branch_groups": [{"branches": 30, "range_cm-1": [0, 449], "kinetic_energy_percent": {"O": 48, "Y": 20, "Cr": 16, "Se": 16}}, {"branches": 24, "range_cm-1": [489, 750], "kinetic_energy_percent": {"O": 90}}], "zero_point_energy_meV_per_atom": 76.8, "vibrational_free_energy_meV_per_atom": {"50 K": 77, "100 K": 76, "200 K": 69, "298 K": 56, "600 K": -17, "1000 K": -168}, "vibrational_entropy_J_per_K_mol_atoms": {"50 K": 0.7, "100 K": 3.2, "200 K": 9.5, "298 K": 15.7, "600 K": 30.1, "1000 K": 42.1}, "isochoric_heat_capacity_J_per_K_mol_atoms": {"50 K": 1.8, "100 K": 5.8, "200 K": 13.1, "298 K": 17.7, "600 K": 22.7, "1000 K": 24.1}, "isochoric_specific_heat_at_298_K_J_per_g_K": 0.505, "mean_on_site_force_constant_N_per_m": {"Y": 180, "Cr": 426, "Se": 649, "O": 245}, "rms_displacement_along_one_axis_at_298_K_Å": {"Y": 0.067, "Cr": 0.059, "Se": 0.054, "O": 0.074}, "rms_displacement_along_one_axis_at_0_K_Å": {"Y": 0.036, "Cr": 0.036, "Se": 0.031, "O": 0.053}, "rms_displacement_by_axis_at_298_K_Å": {"Y": {"c": 0.059, "perpendicular to c": 0.071}, "Cr": {"c": 0.068, "perpendicular to c": 0.053}, "Se": {"c": 0.059, "perpendicular to c": 0.051}, "O": {"c": 0.078, "perpendicular to c": 0.073}}}, "structure": {"cell": {"a": 4.969, "c": 9.638}, "sites": [["Y", "2b", 0, 0, 0], ["Cr", "2c", "1/3", "2/3", 0.25], ["Se", "2d", "2/3", "1/3", 0.25], ["O", "12i", 0.0249, 0.3788, 0.6437]], "relaxed_in": "r²SCAN+U (U = 1 eV on Cr)", "starting_structure": "a calculated one from the Open Quantum Materials Database"}, "ground_state": {"method": "r²SCAN+U", "program": "dft", "energy_above_hull_meV_per_atom": 39, "magnetic_order": "antiferromagnetic"}, "notes_on_the_results": {"notes": ["The optical frequencies at Γ are without the shift of the longitudinal modes, which takes none above the highest.", "The zone's boundary is listed only where a wave doubles the cell. The softest mode there has 51% of its kinetic energy on Y, 20% on O, 16% on Se and 13% on Cr, and moves the atoms mostly perpendicular to c. Y moves furthest.", "The forces are those of its calculated antiferromagnetic order at 0 K."]}, "run_times": {"this_property": ["r²SCAN+U single point, 134 runs (spin-polarised): from 35 s (36 atoms, 64 k-points) to 2.4 min (72 atoms, 32 k-points) on 16 vCPUs (AMD EPYC), summing to 3.6 h.", "PBEsol+U single point (36 atoms, 24 k-points, spin-polarised): 27 s on 4 vCPUs (AMD EPYC).", "PBEsol+U single point (36 atoms, 96 k-points, spin-polarised): 27 s on 16 vCPUs (AMD EPYC).", "PBEsol+U relaxation (36 atoms, 24 k-points, spin-polarised, 5 steps): 21 s on 16 vCPUs (AMD EPYC).", "PBEsol+U single point with band energies, 3 runs (36 atoms, 96 k-points, spin-polarised): from 36 s (bands at 34 k-points) to 53 s (bands at 70 k-points) on 16 vCPUs (AMD EPYC), summing to 2.1 min.", "PBEsol+U DFPT permittivity and Born charges with their ground state (36 atoms, 54 k-points, further k-points of its own for the field's response, spin-polarised): 2.8 min on 16 vCPUs (AMD EPYC).", "phonopy, phonon spectrum and thermal properties from given force constants (18 atoms): 9 s on 4 vCPUs (AMD EPYC).", "phonopy, phonon density of states from given force constants (18 atoms): 4 s on 4 vCPUs (AMD EPYC).", "phonopy, phonon dispersion from given force constants (18 atoms): 1 s on 4 vCPUs (AMD EPYC).", "Together these used 59 vCPU-hours."]}}